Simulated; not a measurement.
{"material": "amorphous SiO₂/largely crystalline HfO₂ with an oxide layer of Sn, at 3.6×10¹⁴ cations/cm²", "family": "thinner and thicker dipole layers between amorphous silica and largely crystalline hafnia", "design": {"dopant": "Sn", "codopant": null, "share": 50, "cations": 4}, "added_cations_1e14_per_cm2": {"Sn": 3.63}, "method": "Learned potentials made this structure. NEP89 quenched the two films, and PET-MAD relaxed them, and then, with every mass set to 25 u, melted the middle of the stack at 5000 K, held it at 3200 K for 4.5 ps, cooled it to 1400 K in 9 ps and then to 100 K, and relaxed it. r²SCAN at 500 eV (PAW, Γ point, dipole correction) then relaxed it for up to 12 steps, towards 0.12 eV/Å. Atoms tagged 0 stayed where the potentials put them, and those tagged 2 moved as one body. The undoped stacks' and crystalline oxides' values were calculated beforehand in the DFT code, with the same PAW files. A threshold shift is the vacuum step of a blank, which is the same stack with a layer of HfO₂, less this stack's. The blank's layer has as many cations as this one. What HSE06 adds to the blank is taken from a blank with eight. No cell was tested for whether bonds still join the silica to the hafnia.", "check_against_measurements": "At this dose the method failed its check. With La, Al and Y, mean shifts from the blank were 0.165 V off, where predicting no shift gives 0.166, though the three came out in the measured order. From the stack with no layer, which wasn't the check's zero, they were 0.05 V off. The measured values were interpolated or scaled from other doses, and the other elements and quantities are unchecked at this one. No measured shift was compared for Sn.", "limits": "There is no silicon channel, gate metal or fixed charge, and the layer was put at the interface by hand. The potentials have no explicit long-range electrostatics. PET-MAD's energies favour large dipoles more than r²SCAN's do, so it probably exaggerates differences between layers. The slab's free faces can set its gap. The melt's height is fixed by an assumed volume for each oxide, which the added thickness mostly repeats.", "note": "This is one small glass. Its step scatters from glass to glass by 0.6 to 1.2 V, depending on the layer, so only the mean of many is a prediction. A state's shares are as the DFT code divides it among the atoms, and another division would give other shares.", "zero_of_the_shifts": "The blank only adds HfO₂ to HfO₂, which should shift nothing, yet its vacuum step lies 0.21 ± 0.05 V from that of the stack with no layer, for an unknown cause. So the zero of these shifts is unsure by about that much, and those from the blank were mostly more negative than the measured ones. This layer's mean shift is negative from the blank and positive from the stack with no layer, so the calculation doesn't show which way it moves a threshold.", "threshold_shift_of_all_cells_V": {"mean": -0.082, "standard_error": 0.066, "cells": 118, "mean_from_the_stack_with_no_layer": 0.111}, "r2SCAN": {"vacuum_step_hafnia_less_silica_eV": -1.57, "slab_gap_eV": 3.211, "highest_filled_state_shares": {"O": 0.95, "Si": 0.01, "Hf": 0.03, "Sn": 0.01}, "lowest_empty_state_shares": {"O": 0.55, "Si": 0.03, "Hf": 0.09, "Sn": 0.33}, "threshold_shift_V": 0.878, "largest_force_left_eV_per_angstrom": 0.084, "dopants": {"Sn": {"effective_coordination_number": 4.77, "oxygen_bond_angstrom": 2.023, "share_of_its_oxygens_on_Si": 0.33, "share_of_its_oxygens_on_Hf": 0.67}}, "Si_O_Si_bridges": 43, "oxygens_on_one_Si": 10, "O_O_bonds": 0}, "structure_from_the_learned_potentials": {"cell_angstrom": [10.5, 10.5, 28.0], "elements": "O Si O O Si O O O O O O O Si Si O O Si Si O O Si O O O O O O Si Si O Si Si O Si Si Si O Si O O O Si Si O O O O O Si Si O O Si Si O O O O O O Si O O O O Si O O O O Si O O O O Hf O O Hf O O O O O O O Hf O O O O O O Hf O O O O Hf O O O Hf Hf O O Hf Hf O O O O O O O O Hf O Hf O Hf Hf O Hf O Hf O Hf O Hf Hf O Hf O O Hf O Hf Hf O O Hf O Hf O Sn Sn O O O Sn O O Sn O O", "tags": "111010100010011100000100100111111011000101011111000100100001010010110010122222112211112221212122112212111122211111121222122221212111212122211211111111111111", "positions_angstrom": [[2.27, 5.331, 10.286], [8.524, 6.534, 15.465], [0.063, 1.214, 9.946], [10.174, 3.996, 5.333], [4.811, 2.526, 11.342], [6.128, 1.006, 5.811], [5.658, 1.587, 10.307], [4.032, 7.667, 8.434], [0.287, 7.834, 7.649], [8.171, 8.088, 7.998], [3.466, 1.839, 11.896], [9.475, 1.37, 5.724], [5.433, 10.312, 6.705], [3.062, 4.097, 9.602], [0.654, 6.43, 12.116], [9.606, 9.15, 9.972], [9.619, 8.668, 8.398], [2.504, 10.096, 6.966], [2.319, 4.42, 5.711], [2.261, 8.677, 6.164], [0.765, 8.012, 6.104], [7.018, 6.77, 10.133], [1.303, 0.606, 6.594], [10.314, 9.224, 5.493], [8.608, 7.311, 12.145], [5.412, 8.695, 6.387], [7.575, 3.194, 5.635], [1.994, 6.614, 11.21], [4.406, 8.165, 12.03], [4.404, 3.847, 10.46], [7.146, 6.682, 11.764], [9.313, 0.256, 10.325], [10.173, 3.935, 9.895], [4.936, 7.294, 7.13], [6.752, 3.905, 13.45], [0.597, 2.668, 10.404], [6.409, 2.52, 7.937], [6.594, 1.3, 8.998], [6.242, 6.45, 7.577], [2.037, 2.848, 9.69], [8.523, 5.543, 8.557], [9.93, 7.014, 13.052], [10.264, 0.127, 6.378], [8.041, 0.94, 9.579], [0.613, 2.622, 12.043], [4.107, 9.231, 13.151], [6.988, 5.236, 12.5], [5.908, 7.613, 12.247], [9.132, 2.937, 6.041], [0.816, 5.0, 5.965], [6.099, 10.469, 8.188], [1.9, 7.852, 10.152], [6.217, 2.586, 6.312], [9.75, 4.507, 8.43], [0.943, 5.83, 16.068], [9.269, 3.171, 7.645], [0.504, 5.069, 7.563], [4.152, 6.164, 6.253], [0.719, 6.55, 5.401], [4.203, 8.932, 10.609], [3.755, 4.588, 6.484], [3.308, 6.915, 12.158], [2.544, 9.824, 8.559], [3.454, 4.271, 8.048], [0.039, 8.173, 13.975], [7.463, 6.754, 8.57], [5.71, 2.982, 12.616], [9.049, 0.307, 11.924], [3.888, 0.28, 6.564], [4.923, 3.544, 5.985], [3.155, 8.599, 9.428], [9.679, 10.195, 7.84], [1.82, 0.714, 18.189], [2.847, 2.448, 20.647], [0.122, 2.439, 20.842], [4.252, 7.689, 21.137], [2.88, 0.69, 22.598], [8.131, 0.691, 22.599], [5.52, 4.382, 16.894], [6.218, 6.17, 17.538], [0.115, 5.936, 20.846], [8.125, 4.19, 22.613], [1.696, 7.807, 17.843], [4.088, 4.294, 18.943], [10.218, 9.822, 17.166], [2.509, 4.223, 13.855], [9.498, 4.186, 21.138], [2.876, 4.188, 22.608], [0.441, 0.684, 22.657], [3.709, 5.423, 16.618], [2.839, 5.933, 20.65], [8.143, 3.07, 13.604], [8.089, 5.934, 20.652], [7.835, 5.792, 18.532], [8.098, 2.45, 20.652], [0.122, 9.434, 20.838], [7.082, 1.506, 17.344], [3.962, 7.722, 19.078], [1.589, 2.438, 22.23], [8.128, 7.687, 22.603], [1.519, 4.607, 18.634], [5.687, 7.694, 22.667], [3.51, 9.802, 14.897], [0.632, 1.055, 16.48], [9.047, 7.512, 19.001], [9.368, 4.284, 18.938], [4.252, 4.19, 21.137], [6.84, 2.442, 22.234], [5.368, 9.438, 20.846], [9.668, 2.496, 17.004], [9.165, 0.694, 19.098], [9.132, 7.864, 16.231], [4.502, 2.454, 17.064], [1.536, 9.989, 15.544], [7.006, 9.406, 17.364], [0.437, 7.687, 22.662], [2.599, 5.778, 15.009], [5.691, 0.69, 22.66], [9.503, 7.685, 21.134], [5.684, 4.19, 22.666], [8.708, 9.36, 18.364], [4.257, 0.692, 21.134], [2.876, 7.687, 22.605], [6.835, 5.939, 22.238], [5.373, 2.443, 20.844], [8.286, 2.446, 18.499], [5.365, 5.942, 20.851], [0.164, 4.296, 17.241], [2.846, 9.437, 20.649], [2.924, 6.054, 18.498], [5.397, 0.578, 17.205], [3.927, 9.606, 16.919], [1.588, 9.434, 22.23], [3.149, 1.215, 14.633], [8.098, 9.437, 20.65], [2.965, 2.54, 18.407], [0.434, 4.186, 22.664], [9.508, 0.686, 21.132], [6.838, 9.439, 22.232], [4.231, 0.686, 18.991], [5.617, 10.304, 15.26], [1.584, 5.934, 22.234], [6.87, 3.935, 18.391], [0.684, 8.246, 15.942], [8.729, 5.396, 16.657], [2.183, 2.348, 13.348], [7.323, 9.232, 15.34], [0.423, 1.784, 14.487], [6.183, 4.258, 14.977], [9.35, 5.942, 14.191], [9.233, 1.462, 13.477], [1.659, 2.864, 16.841], [7.137, 7.275, 14.934], [2.811, 9.409, 18.543], [2.612, 7.753, 15.025], [8.624, 0.101, 14.817]]}, "structure_after_r2SCAN": {"cell_angstrom": [10.5, 10.5, 28.0], "elements": "O Si O O Si O O O O O O O Si Si O O Si Si O O Si O O O O O O Si Si O Si Si O Si Si Si O Si O O O Si Si O O O O O Si Si O O Si Si O O O O O O Si O O O O Si O O O O Si O O O O Hf O O Hf O O O O O O O Hf O O O O O O Hf O O O O Hf O O O Hf Hf O O Hf Hf O O O O O O O O Hf O Hf O Hf Hf O Hf O Hf O Hf O Hf Hf O Hf O O Hf O Hf Hf O O Hf O Hf O Sn Sn O O O Sn O O Sn O O", "tags": "111010100010011100000100100111111011000101011111000100100001010010110010122222112211112221212122112212111122211111121222122221212111212122211211111111111111", "positions_angstrom": [[2.45, 5.388, 10.341], [8.705, 6.865, 15.297], [0.11, 1.259, 9.848], [10.174, 3.996, 5.333], [4.942, 2.614, 11.333], [6.128, 1.006, 5.811], [5.707, 1.589, 10.327], [4.032, 7.667, 8.434], [0.287, 7.834, 7.649], [8.171, 8.088, 7.998], [3.57, 1.99, 11.895], [9.475, 1.37, 5.724], [5.433, 10.312, 6.705], [3.161, 4.132, 9.614], [0.729, 6.468, 12.034], [9.646, 9.179, 9.962], [9.619, 8.668, 8.398], [2.504, 10.096, 6.966], [2.319, 4.42, 5.711], [2.261, 8.677, 6.164], [0.765, 8.012, 6.104], [7.007, 6.854, 10.108], [1.303, 0.606, 6.594], [10.314, 9.224, 5.493], [8.704, 7.486, 12.013], [5.412, 8.695, 6.387], [7.575, 3.194, 5.635], [2.107, 6.674, 11.222], [4.512, 8.317, 11.998], [4.547, 3.897, 10.399], [7.237, 6.827, 11.716], [9.36, 0.299, 10.262], [10.217, 3.962, 9.885], [4.936, 7.294, 7.13], [6.951, 4.049, 13.342], [0.65, 2.692, 10.343], [6.409, 2.52, 7.937], [6.594, 1.3, 8.998], [6.242, 6.45, 7.577], [2.117, 2.901, 9.723], [8.523, 5.543, 8.557], [10.049, 7.203, 12.9], [10.264, 0.127, 6.378], [8.063, 0.95, 9.535], [0.674, 2.639, 11.986], [4.295, 9.514, 12.995], [7.139, 5.367, 12.39], [5.981, 7.71, 12.243], [9.132, 2.937, 6.041], [0.816, 5.0, 5.965], [6.099, 10.469, 8.188], [1.965, 7.896, 10.173], [6.217, 2.586, 6.312], [9.75, 4.507, 8.43], [1.222, 6.188, 15.784], [9.269, 3.171, 7.645], [0.504, 5.069, 7.563], [4.152, 6.164, 6.253], [0.719, 6.55, 5.401], [4.288, 8.971, 10.538], [3.755, 4.588, 6.484], [3.366, 7.082, 12.25], [2.544, 9.824, 8.559], [3.454, 4.271, 8.048], [0.231, 8.386, 13.741], [7.463, 6.754, 8.57], [5.873, 3.106, 12.567], [9.144, 0.433, 11.864], [3.888, 0.28, 6.564], [4.923, 3.544, 5.985], [3.194, 8.626, 9.411], [9.679, 10.195, 7.84], [2.126, 1.05, 17.993], [3.184, 2.844, 20.398], [0.458, 2.836, 20.593], [4.588, 8.085, 20.888], [3.216, 1.087, 22.349], [8.468, 1.088, 22.35], [5.77, 4.763, 16.746], [6.497, 6.563, 17.338], [0.452, 6.332, 20.597], [8.462, 4.586, 22.364], [1.994, 8.17, 17.615], [4.405, 4.683, 18.675], [10.52, 10.114, 17.006], [2.657, 4.539, 13.641], [9.835, 4.582, 20.888], [3.212, 4.584, 22.359], [0.777, 1.081, 22.408], [3.982, 5.822, 16.335], [3.175, 6.33, 20.401], [8.356, 3.253, 13.441], [8.425, 6.33, 20.403], [8.118, 6.177, 18.322], [8.435, 2.846, 20.403], [0.459, 9.83, 20.589], [7.355, 1.876, 17.154], [4.283, 8.109, 18.834], [1.926, 2.835, 21.981], [8.465, 8.083, 22.354], [1.813, 5.046, 18.382], [6.023, 8.09, 22.418], [3.72, 10.143, 14.728], [0.874, 1.374, 16.34], [9.346, 7.909, 18.766], [9.683, 4.666, 18.709], [4.588, 4.586, 20.888], [7.177, 2.838, 21.985], [5.704, 9.835, 20.596], [9.942, 2.884, 16.774], [9.492, 1.095, 18.849], [9.345, 8.211, 16.002], [4.776, 2.843, 16.832], [1.717, 10.333, 15.275], [7.273, 9.786, 17.154], [0.773, 8.084, 22.413], [2.878, 6.171, 14.706], [6.028, 1.086, 22.411], [9.84, 8.081, 20.885], [6.021, 4.586, 22.417], [8.964, 9.754, 18.17], [4.594, 1.088, 20.884], [3.213, 8.083, 22.356], [7.172, 6.336, 21.988], [5.709, 2.839, 20.595], [8.582, 2.84, 18.261], [5.701, 6.338, 20.602], [0.462, 4.673, 17.0], [3.182, 9.834, 20.4], [3.222, 6.453, 18.227], [5.673, 0.984, 16.918], [4.214, 9.966, 16.701], [1.925, 9.831, 21.98], [3.392, 1.586, 14.616], [8.434, 9.834, 20.401], [3.271, 2.901, 18.175], [0.771, 4.582, 22.414], [9.845, 1.083, 20.883], [7.175, 9.835, 21.982], [4.554, 1.076, 18.741], [5.898, 10.653, 15.015], [1.921, 6.33, 21.985], [7.162, 4.324, 18.202], [0.907, 8.577, 15.712], [8.991, 5.755, 16.487], [2.351, 2.639, 13.315], [7.593, 9.57, 15.146], [0.643, 2.145, 14.408], [6.434, 4.488, 14.85], [9.478, 6.175, 14.053], [9.531, 1.715, 13.283], [1.926, 3.205, 16.679], [7.332, 7.614, 14.758], [3.111, 9.764, 18.315], [2.843, 8.14, 14.857], [8.945, 0.416, 14.705]]}, "run_times": ["melt and quench of 2 cells with the learned potential PET-MAD, 64 runs (156 atoms): 2,024 to 5,084 s each on 4 vCPUs (AMD EPYC, Intel Xeon).", "r²SCAN relaxation, 128 runs (156 atoms): 91 to 918 s each on 16 vCPUs (AMD EPYC, Intel Xeon).", "HSE06 single point, 4 runs (156 atoms): 401 to 711 s each on 16 vCPUs (AMD EPYC, Intel Xeon)."]}